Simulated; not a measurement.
{"formula": "Cs4AgI2Cl", "space_group": "P2/m", "property": "Bader charges", "method": {"name": "r²SCAN+rVV10, with Bader's analysis of the density", "program": "our DFT code", "known_error": "In our tests on over 100 crystals, our DFT code's and VASP's mean charges of an element differed by 0.01 e in the median, and by about 0.3 e at most, in perchlorates, where our DFT code's match a calculation with all the electrons."}, "notes": ["A Bader charge is not an oxidation state: in a salt it's usually smaller, and in an alloy it also counts how the atoms share the space.", "Our own script averages the atoms' charges, and gives any maximum of the density on a bond between two like atoms of a non-metal or metalloid to those atoms.", "The values leave out spin–orbit coupling.", "The remaining notes are on the crystal's structure and ground state.", "r²SCAN+rVV10 puts Cu's and Ag's filled d levels too high, so such a compound's gap is typically 1 to 2 eV too narrow, and can close."], "structure": {"cell": {"a": 9.1, "b": 5.231, "c": 9.097, "beta": 109.26}, "sites": [["Cs", "2m", 0.2268, 0, 0.7332], ["Cs", "2n", 0.2331, 0.5, 0.2549], ["Ag", "1a", 0, 0, 0], ["I", "1e", 0.5, 0.5, 0], ["I", "1g", 0.5, 0, 0.5], ["Cl", "1f", 0, 0.5, 0.5]], "relaxed_in": "r²SCAN+rVV10", "starting_structure": "a calculated one from the Alexandria database"}, "values": {"mean_charges_e": {"Cs": 0.8, "Ag": -0.71, "I": -0.81, "Cl": -0.87}, "mean_basin_volumes_Å3": {"Cs": 42.4, "Ag": 54.2, "I": 63.5, "Cl": 42.7}}, "ground_state": {"method": "r²SCAN+rVV10", "program": "our DFT code", "energy_above_hull_meV_per_atom": 104, "magnetic_order": "none"}, "notes_on_the_results": {"notes": ["The basins leave out 4% of the cell, where the density is under 0.001 electrons per bohr³."]}, "run_times": {"this_property": ["Our DFT code, r²SCAN+rVV10 single point with Bader charges (8 atoms, 96 k-points): 43 s on 4 vCPUs (Intel Xeon)."]}}